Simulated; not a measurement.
{"formula": "MoSeS", "space_group": "P-6m2", "property": "surface energy and band edges", "of": {"face": "(0 0 0 1)", "terminations": ["Se, with Mo at 1.68 Å beneath it as cut", "S, with Mo at 1.54 Å beneath it as cut"]}, "method": {"name": "r²SCAN+rVV10 on a slab, with HSE06 for the band edges that are marked so", "program": "dft", "known_error": "In our tests on ten faces, ionisation energies were on average 0.4 eV off in HSE06 and 0.8 in r²SCAN, and up to 1.1 and 1.7 too low (MgO), and seven faces' affinities 0.3 and 0.4 eV off on average, and up to 0.9 and 1.2; the surface energy is untested."}, "notes": ["Layers, chains or molecules can stay where they began, with forces under the limit, so the outer atoms' moves are unsure.", "The cut breaks no bond between nearest neighbours.", "The slab's two sides differ, so its energy and stress are their means, and any pair of numbers is in the order of the terminations.", "The slab is bare and stoichiometric. A learned potential (PET-OMat) chose its cut, and r²SCAN+rVV10 relaxed it from the crystal's own positions, with its middle held. A reconstruction may have been missed."], "caution": "Some of these results are doubtful; see the notes after them.", "structure": {"cell": {"a": 3.237, "c": 12.767}, "sites": [["Mo", "1a", 0, 0, 0], ["Mo", "1d", "1/3", "2/3", 0.5], ["Se", "2g", 0, 0, 0.3683], ["S", "2h", "1/3", "2/3", 0.1203]], "relaxed_in": "r²SCAN+rVV10", "starting_structure": "a calculated one from the Materials Project", "slab": {"atoms": 12, "thickness_A": 25.5, "surface_cell": {"a": 3.24, "b": 3.24, "gamma": 60.0}}}, "values": {"mean_surface_energy_J_per_m2": 0.2, "cleavage_energy_meV_per_A2": 24.8, "ionisation_energy_eV": [5.31, 5.4], "electron_affinity_eV": [4.66, 4.74], "ionisation_energy_hse06_eV": [5.52, 5.58], "electron_affinity_hse06_eV": [4.53, 4.6], "mean_tensile_surface_stress_averaged_over_directions_N_per_m": 0.0, "outer_atoms_move_out_from_slab_middle_A": [{"Se": 0.0}, {"S": 0.0}]}, "ground_state": {"method": "r²SCAN+rVV10", "program": "dft", "energy_above_hull_meV_per_atom": 13, "magnetic_order": "none"}, "notes_on_the_results": {"notes": ["Those differ slightly, which adds to the error of any difference between the runs, and can by itself fail a check.", "The remaining notes are on the crystal's structure and ground state.", "The crystal's relaxation moved far from the starting structure.", "The crystal's relaxation began in space group Amm2 with 6 atoms in the primitive cell, and ended within 0.03 Å of the higher symmetry of space group P-6m2.", "At its size, the gap in r²SCAN+rVV10 is typically 20 to 40% too narrow, by our tests, and can be under half the real one."]}, "run_times": {"this_property": ["The learned potential PET-OMat, first guess at the structure, which DFT may not use (6 atoms): 11 s on 4 vCPUs (Intel Xeon).", "The learned potential PET-OMat, screening and relaxations of candidate slabs (at most 128 atoms, 14 faces): 4.3 min on 16 vCPUs (AMD EPYC).", "r²SCAN+rVV10 single point, 5 runs: from 5 s (6 atoms, 25 k-points, cell with vacuum) to 16 s (12 atoms, 81 k-points, cell with vacuum) on 4 vCPUs (AMD EPYC), summing to 53 s.", "r²SCAN+rVV10 relaxation in a fixed cell (6 atoms, 49 k-points, cell with vacuum, 3 steps): 10 s on 4 vCPUs (AMD EPYC).", "r²SCAN+rVV10 relaxation in a fixed cell (12 atoms, 49 k-points, cell with vacuum, 2 steps): 7 s on 16 vCPUs (AMD EPYC).", "r²SCAN+rVV10 single point with band energies (12 atoms, 81 k-points, bands at 43 k-points, cell with vacuum): 11 s on 16 vCPUs (AMD EPYC).", "r²SCAN+rVV10 single point with band energies (6 atoms, 225 k-points, bands at 1 k-point): 8 s on 4 vCPUs (AMD EPYC).", "HSE06 single point with band energies (6 atoms, 225 k-points, bands at 2 k-points): 31 s on 16 vCPUs (AMD EPYC).", "HSE06 single point (6 atoms, 225 k-points): 37 s on 16 vCPUs (AMD EPYC).", "HSE06 single point (6 atoms, 25 k-points, cell with vacuum): 12 s on 16 vCPUs (AMD EPYC).", "Together these used 1.7 vCPU-hours."]}}